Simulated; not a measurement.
{"formula": "ZrNb2Si", "space_group": "Cmcm", "property": "electric field gradients and quadrupole couplings", "method": {"name": "r²SCAN", "program": "dft", "known_error": "In our tests on 74 crystals, 83 quadrupole couplings of various elements lay typically 10% from the measured ones, and within 25% four times in five, though small ones can be far off."}, "notes": ["The gradients are for atoms at rest. Vzz is the tensor's principal value of largest size. A coupling is the size of eQVzz/h, for the isotope's tabulated quadrupole moment Q (Stone, IAEA, INDC(NDS)-0833, 2021)."], "caution": "Some of these results are doubtful; see the notes after them.", "values": {"sites": {"Zr": {"Vzz_1e21_V_per_m2": 3.39, "asymmetry": 0.98, "isotope": "91Zr", "quadrupole_coupling_size_MHz": 14.4, "highest_NQR_line_MHz": 3.83}, "Nb": {"Vzz_1e21_V_per_m2": 4.63, "asymmetry": 0.74, "Vzz_axis": "along a", "isotope": "93Nb", "quadrupole_coupling_size_MHz": 35.8, "highest_NQR_line_MHz": 5.7}, "Si": {"Vzz_1e21_V_per_m2": -0.91, "asymmetry": 0.2}}}, "structure": {"cell": {"a": 3.595, "b": 10.053, "c": 8.13}, "sites": [["Zr", "4c", 0, 0.047, 0.25], ["Nb", "8f", 0, 0.3549, 0.0495], ["Si", "4c", 0, 0.7601, 0.25]], "relaxed_in": "r²SCAN", "starting_structure": "a calculated one from the Alexandria database"}, "ground_state": {"method": "r²SCAN", "program": "dft", "energy_above_hull_meV_per_atom": 96, "magnetic_order": "none"}, "notes_on_the_results": {"notes": ["By Löwdin's projections, Nb's d orbitals hold 4.32 electrons, and dxy + dx²−y² − (dxz + dyz)/2 − dz² is +0.05, with z along the axis of Vzz. These counts move charge from anions to cations, so they compare only between sites with like neighbours, and to about 0.03 electron. A positive imbalance makes Vzz more positive, but uneven p orbitals, which aren't counted, often outweigh it.", "At Zr and Si, a coarser mesh of k-points may change the gradient by up to a quarter, or by 0.04 × 10²¹ V/m² where it is small.", "Where the asymmetry is near 1, Vzz's sign and axis say little."]}, "run_times": {"this_property": ["r²SCAN single point with electric field gradients, 2 runs (8 atoms): 15 s (1,280 k-points) and 22 s (2,688 k-points) on 16 vCPUs (Intel Xeon).", "r²SCAN single point (8 atoms, 600 k-points): 40 s on 4 vCPUs (Intel Xeon).", "Together these used 13 vCPU-minutes."]}}